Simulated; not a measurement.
{"film": "amorphous In–Zn oxide (In:Zn = 1:2)", "defect": "one added H", "method": "Plane-wave PAW DFT in VASP 6.6.1, with the potentials In_d, Ga_d_GW, Zn, O and H, at 450 eV, in a periodic amorphous cell of about 72 metal atoms, made self-consistent at the one k-point (¼, ¼, ¼). Each run begins with a rough one in PBEsol, which in a charged cell gives a BRMIX warning, as it starts from neutral atoms. Every run is a single point at a structure that r²SCAN relaxed in our DFT code, in a cell that a learned potential had quenched. A defect's structure is a minimum from a search about one site. It needn't be the lowest there, nor its charge the stable one. The cell has one defect for about 100 O, and a uniform background cancels any charge. Its O are matched to the perfect film's by the least movement, which also names any vacant site, and a distance from the defect is from the nearest of that site and its H. r²SCAN and LAK are meta-GGAs, and HSE06 is a screened hybrid. A shift is a core electron's binding energy, as XPS sees it, less its element's mean in the perfect cell. An initial-state shift has no hole, and is that of the depth of r²SCAN's 1s level, for the metals too. A shift with the hole comes from the cost in total energy of taking an electron from one atom's O 1s, In 3d, Ga 2p or Zn 2p shell and out of the cell, while the valence electrons relax, without spin, and the atoms and the other core electrons are held. That cost less the 1s level's depth is set against its mean over eight O, or two atoms of that metal, drawn at random from the perfect cell, and the difference is added to the initial-state shift. A defect's cell is aligned with the perfect one on the levels of the half of the atoms that lie furthest from the defect. The atoms described are any hydroxyl's O, the nearest metal to any H on metal and, where electrons are trapped, the nearby metal or pair of metals whose spheres gain most s electrons in r²SCAN. Beside an H, those must also match the metals that hold the electrons in our DFT code. If that leaves no O or no metal, the most changed one is added, which is that within 4 Å whose 1s level the defect moves most, up or down. In, Ga and Zn count as bonded to O within 2.65, 2.35 and 2.5 Å, and to H within 2.45, 2.2 and 2.25, and H to O within 1.3.", "film's_making": "The film is modelled by 7 cubic, periodic and stoichiometric cells of 156 atoms, with no surface and no hydrogen of their own. A learned potential cooled each from a melt, at 10 K/ps from 1,900 to 700 K, at no pressure. 1 more of this film's cells was dropped for beginning to crystallise. r²SCAN relaxed the cells to zero pressure, though a cube keeps a shear stress of about 1 GPa, and aged them: it put a vacancy (neutral, and +2) or a proton at each O, or a hydride beside each metal atom, relaxed, undid that and relaxed again, and kept any form that was over 0.04 eV lower with no O–O or metal–metal bond. A wider search can still find lower ones. A sputtered or ALD film isn't made so, and its structure may differ.", "known_errors": "An initial-state shift can have the wrong sign beside a defect: in our first 450 or so defects, r²SCAN's hole added 0.4 to 1.0 eV at a hydroxyl, and took 0.3 to 1.0 eV from a metal with trapped electrons, 0.2 ± 0.1 from a hydride's metal and 0.1 ± 0.2 from an O beside a vacancy. Beside a charged defect that was alone, with no free carriers, the shifts would be roughly 0.2 eV higher for each positive charge and lower for each negative one, which can be 100% of them, and that isn't added. The few drawn atoms leave the zero of the shifts with a hole unsure by about 0.04 eV, or 8% of a shift of 0.5 eV. In five defects' cells, a cutoff of 600 eV or four k-points moved r²SCAN's shifts by at most 0.01 eV, or 2% of their mean size. Between gases, such shifts were within about 5% of those of PySCF with all electrons, though each metal had only two or three gases. No larger cell was tried, and no second code has repeated a film.", "lab_check": "Against hydroxyls' measured O 1s shifts in eight crystalline hydroxides and oxyhydroxides, r²SCAN's were 14% (0.16 eV) off on average, mostly too small, which passes our bar of 25%. LAK's and HSE06's were 12% off. In amorphous InGaZnO₄, ZnGa₂O₄ and ZnAl₂O₄, seven separations of O 1s from a metal's line, less the same in that metal's own oxide, were 92% (0.23 eV) off in r²SCAN, which misses that bar, though the sources themselves scatter by 0.1 to 0.3 eV. The shifts of metal–metal bonds in GaSe and InSe had the right sign and were 33% too small, but are too few for a test. No shift at a vacancy or a hydride was checked.", "series": "XPS shifts: added H atoms in amorphous In–Zn oxide (In:Zn = 1:2)", "cell": {"name": "cell 6, site 146", "atoms_with_no_defect": "In24 Zn48 O84", "side_Å": 12.61, "film's_density_g/cm³": 6.17}, "charge": "+1", "hydrogen_is": "a hydroxyl", "atoms_within_4_Å_of_the_defect_or_described_below,_by_their_numbers_in_this_cell,_xyz_in_Å": "H 156: 0.00 0.00 0.00; O 93: -0.51 -0.65 -0.52; O 84: -0.21 2.10 0.74; O 143: 1.39 -1.08 1.41; In 18: -0.87 0.65 -2.22; In 9: 0.57 0.72 2.32; In 19: 1.20 -2.24 -0.35; In 15: -2.62 -0.53 0.47; O 151: 1.25 0.88 -2.27; O 73: -1.51 0.12 2.28; O 153: -2.86 -0.31 -1.75; O 117: -3.04 1.70 0.36; In 3: 0.46 3.42 -0.64; O 116: -0.99 2.79 -2.12; In 17: -1.97 2.34 2.09; O 86: 1.67 -2.39 -2.36; O 146: -0.08 -3.82 0.18; O 128: -2.71 -2.72 0.05; O 120: 2.17 2.02 2.53; Zn 67: 2.19 -0.71 -3.18; Zn 45: 3.38 -1.30 1.61; Zn 60: -1.39 -3.53 -1.24", "about_this_form": ["The film doesn't go back once this defect is undone, so its changes include a lasting rearrangement."], "atoms": [{"line": "O 1s of atom 93", "is": "a hydroxyl's O", "neighbours_(and_how_many_O_each_metal_has)": "In at 2.17 Å (5 O), In at 2.33 Å (6 O), In at 2.34 Å (5 O); H at 0.970 Å", "from_the_defect_Å": 0.97, "in_the_perfect_film": "In at 2.07 Å (5 O), In at 2.16 Å (5 O), In at 2.19 Å (6 O)", "moved_from_there_Å": 0.09, "initial-state_shift_in_r²SCAN_eV": 1.14, "of_which_the_change_from_the_perfect_film_eV": 1.62, "shift_with_the_hole_eV": {"r²SCAN": 1.79, "LAK": 1.97, "HSE06": 1.85}}, {"line": "In 3d of atom 18", "is": "the most changed metal within 4 Å", "neighbours": "O at 2.05, 2.13, 2.14, 2.17 and 2.26 Å; nearest metal Zn at 3.18 Å", "from_the_defect_Å": 2.47, "in_the_perfect_film": "O at 2.07, 2.08, 2.13, 2.15 and 2.31 Å; nearest metal Zn at 3.29 Å", "moved_from_there_Å": 0.2, "initial-state_shift_in_r²SCAN_eV": 0.22, "of_which_the_change_from_the_perfect_film_eV": 0.45, "shift_with_the_hole_eV": {"r²SCAN": 0.19, "LAK": 0.22, "HSE06": 0.23}}], "other_atoms_within_4_Å": {"columns": "the atom (and its neighbours), its distance from the defect in Å, its initial-state shift in r²SCAN, and the change in that from the perfect film, in eV", "rows": ["O 84 (In3, was In2Zn2) 2.24 -0.17 -0.04", "O 143 (In3Zn) 2.26 0.10 0.11", "In 9 (6 O, was 5 O) 2.49 -0.20 -0.29", "In 19 (5 O) 2.57 0.21 0.32", "In 15 (6 O) 2.71 0.33 0.35", "O 151 (In2Zn) 2.74 -0.31 0.21", "O 73 (In4) 2.74 -0.21 -0.12", "O 153 (In2Zn2) 3.37 0.16 0.30", "O 117 (In2Zn2) 3.50 0.19 0.05", "In 3 (4 O, was 5 O) 3.50 0.38 0.20", "O 116 (In2Zn2) 3.64 0.58 0.15", "In 17 (6 O) 3.70 -0.07 0.12", "O 86 (InZn2) 3.75 0.10 0.11", "O 146 (In2Zn2) 3.83 0.06 0.22", "O 128 (In2Zn2) 3.84 0.50 0.18", "O 120 (InZn3) 3.90 0.00 -0.31", "Zn 67 (4 O) 3.92 -0.04 0.10", "Zn 45 (4 O) 3.96 0.16 0.00", "Zn 60 (4 O) 3.99 0.14 0.03"]}, "initial-state_shifts_in_r²SCAN_of_the_cell's_83_O_other_than_a_hydroxyl's": {"mean_change_from_the_perfect_film_of_the_11_within_4_Å_eV": 0.08, "greatest_eV": {"here": 0.63, "at_the_same_sites_in_the_perfect_film": 0.61}, "number_over_+0.8_eV": {"here": 0, "at_the_same_sites_in_the_perfect_film": 0}}, "rough_addition_to_the_shifts_beside_the_defect_if_it_were_alone,_with_no_background_or_free_carriers,_as_a_point_charge_in_the_film's_calculated_static_permittivity_eV": 0.19, "mean_seconds_for_one_hole_on_16_vCPUs,_with_the_last_two_starting_from_r²SCAN's_orbitals": {"the start in PBEsol": 207, "r²SCAN": 412, "LAK": 434, "HSE06": 2134}, "run_times": ["r²SCAN ground state, with core levels and field gradients, in VASP, 2 runs (156 to 157 atoms): 397 to 531 s each on 16 vCPUs (AMD EPYC).", "single points with a core hole in r²SCAN, then LAK, then HSE06, in VASP, 2 runs (157 atoms): 2,569 to 3,809 s each on 16 vCPUs (AMD EPYC).", "LAK ground state, with core levels and field gradients, in VASP (157 atoms): 499 s on 16 vCPUs (Intel Xeon).", "HSE06 ground state, with core levels and field gradients, in VASP (157 atoms): 2,420 s on 16 vCPUs (AMD EPYC)."]}